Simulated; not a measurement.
{"formula": "Sr3GeO5", "space_group": "P4/ncc", "property": "point defect", "of": {"defect": "Li on Sr's site", "site": ["Sr", "8f", 0.0559, 0.9441, 0.25]}, "method": {"name": "DD-RSH-CAM supercell at one k-point, with the atoms held where r²SCAN left them after a search in PBEsol, and corrected for its size", "program": "VASP 6.6.1, with our DFT code for the band gap and the permittivities, and pydefect 0.10.1 for the correction", "known_error": "Four deep acceptors' levels were 0.4 to 1.2 eV deeper than measured."}, "notes": ["Only the nearest neighbours are listed, so longer bonds may be left out.", "In our tests on nine oxides of Zn, Cd or main-group metals, DD-RSH-CAM's gap was always wider than the measured one, by 0.7 eV on average. So this gap may be too wide, and levels may lie nearer one edge or both than is given.", "The remaining notes are on the crystal's structure and ground state.", "The gap in r²SCAN is typically 20 to 30% too narrow, by our tests."], "caution": "The crystal's structure or ground state is in some doubt; see the notes after the results.", "values": {"host_band_gap_eV": 6.31, "stable_charges": [0, -1], "further_charges_may_be_stable": true, "transition_levels": [{"charges": "0/-1", "above_valence_band_eV": 2.36, "below_conduction_band_eV": 3.95}]}, "structure": {"origin_choice": 2, "cell": {"a": 7.073, "c": 11.117}, "sites": [["Sr", "4c", 0.25, 0.25, -0.0114], ["Sr", "8f", 0.0559, 0.9441, 0.25], ["Ge", "4b", 0.75, 0.25, 0], ["O", "4c", 0.25, 0.25, 0.2079], ["O", "16g", 0.163, 0.5755, 0.4023]], "relaxed_in": "r²SCAN", "starting_structure": "a calculated one from the Materials Project"}, "ground_state": {"method": "r²SCAN", "program": "our DFT code", "energy_above_hull_meV_per_atom": 6, "magnetic_order": "none"}, "notes_on_the_results": {"notes": ["Charges from +1 to −1 were calculated, in a supercell of 72 atoms whose images lie 10.0 Å apart. There, at one mean-value k-point, away from Γ, VASP relaxed ten defect structures with PBEsol, and then, with r²SCAN, the best at each charge that the defect held. A relaxation stops, often at its first step in the second functional, once it is predicted to gain under 4 meV more in the first or 8 meV in the second, and that gain is counted. One that runs out of steps may have up to 50 meV left. The size correction (after Kumagai and Oba) uses a static permittivity of 11.0 to 14.0 by axis. Of two sites it is on the one that is lowest at a charge of −1, by 0.43 eV in PBEsol. Its other charges were started only there, and on another site its levels may differ.", "VASP then ran DD-RSH-CAM on two of the defect's structures and on the perfect cell, with the atoms held. Those are the states that were stable in r²SCAN or might become so, and the hybrid hasn't tested any other charge. The valence-band top is the perfect cell's highest level, moved by r²SCAN's step from its k-point to the true top, and the gap of 6.3 eV is DD-RSH-CAM's by our DFT code. DD-RSH-CAM's share of exact exchange falls from 100% at short range to 30% at long range, which is the inverse of the crystal's electronic permittivity, and is half way between at 0.3 Å.", "As the Fermi level rises through the gap, the defect's charge goes from 0 to −1. (0/−1) lies 2.36 eV above the valence-band top and 3.95 eV below the conduction-band bottom. No positive state was found to be stable in the gap (but no starting structure put a second hole into the first one's distortion).", "Counting from the valence-band top, the study from r²SCAN's energies, in HSE06's gap of 4.6 eV, has (0/−1) at 1.32 eV. That puts (0/−1) 3.31 eV below HSE06's conduction-band bottom. That study's energy at a charge of 0 isn't plain r²SCAN's, whose self-interaction tends to spread a carrier. The trapped hole's energy is taken from its orbital, as calculated in the same structure without that carrier.", "At a charge of −1, it has 3 O at 1.93 to 2.10 Å, where Sr had 6 O at 2.47 to 2.62 Å (of which 3 O are now 3.22 to 3.38 Å away), and lies 0.8 Å off the site. At a charge of 0, with one unpaired electron and 94% of the atoms' spin on one O, it has 3 O at 1.93 to 2.08 Å, where Sr had 6 O at 2.47 to 2.62 Å (of which 3 O are now 3.16 to 3.40 Å away), and lies 0.9 Å off the site.", "With self-interaction taken out, the study in r²SCAN traps a hole 1.32 eV from the valence-band top, at a charge of 0. Methods can differ by half an eV or more on such a carrier, even on one structure.", "The remaining notes are on the crystal's structure and ground state.", "The crystal's relaxation moved far from the starting structure."]}, "run_times": {"this_property": ["Our DFT code, r²SCAN DFPT permittivity and Born charges with their ground state (36 atoms, 16 k-points, further k-points of its own for the field's response): 42 s on 16 vCPUs (AMD EPYC).", "Our DFT code, RPA@r²SCAN dielectric matrix at one q-point with its ground state (36 atoms, 2 k-points, 2,320 empty bands, 100 eV screening cutoff): 5.5 min on 16 vCPUs (Intel Xeon).", "Our DFT code, DD-RSH-CAM single point (36 atoms, 18 k-points): 4.3 min on 16 vCPUs (Intel Xeon).", "Our DFT code, DD-RSH-CAM's screened stand-in single point with band energies (36 atoms, 18 k-points, bands at 1 k-point): 99 s on 16 vCPUs (AMD EPYC).", "Our DFT code, r²SCAN single point (36 atoms, 16 k-points): 11 s on 4 vCPUs (AMD EPYC).", "Our DFT code, HSE06 single point with band energies (36 atoms, 18 k-points, bands at 1 k-point): 2.1 min on 16 vCPUs (AMD EPYC).", "Our DFT code, r²SCAN single point with band energies (36 atoms, 32 k-points, bands at 4 k-points): 17 s on 4 vCPUs (AMD EPYC).", "Our DFT code, r²SCAN DFPT Γ-point phonons, permittivity and Born charges with their ground state (36 atoms, 16 k-points, further k-points of its own for the field's response): 82 s on 16 vCPUs (AMD EPYC).", "pydefect, finite-size charge corrections, 25 runs: 2 to 4 s each on 4 vCPUs, summing to 64 s.", "Its runs, timed or not, include those on the perfect crystal, and the semilocal search for the defect's structures."]}}